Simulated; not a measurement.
{"series": "Capture at the levels of P_N–N_i in wurtzite GaN", "what_changes": "the charge", "about": "These values are gathered from the members' own records, and the series may have further members that aren't given here. A pair of members is compared in the methods that have both. The methods disagree on it if two put it in opposite orders, each by more than any stated margin, and it's otherwise too close to tell if one is within that margin. Signs are counted likewise. A percentage is null where the mean size is within the margin. Agreement between methods doesn't show that they're right.", "quantities": [{"quantity": "the level above the valence band, in eV", "methods_and_checks": ["DFT, in supercells of 120 to 224 sites, with the screened hybrid HSE06, r²SCAN with 1/ε∞ of exact exchange (DD-r²SCAN), the middle-range hybrid HISS and plain r²SCAN. Each has its own band edges and its own curves, along the line between the two charges' minima. A small v is a vacancy. HSE06's levels passed their lab check, missing 55 measured ones, mostly in Si, Ge and GaN, by 0.13 eV on average (10% of the gap), while HISS's and r²SCAN's failed it. HSE06's differences within a host missed by 0.14 eV, nearly their own mean size, its only three in oxides were about 0.4 eV too shallow, and no gate oxide or silicon nitride was checked."], "members": [{"member": "(+3/+2)", "note": "+2 is never the stable charge if another defect of the same atoms counts at +3. Its own record has further notes. In P_N–N_i(+3), P has left its site. In P_N–N_i(+2), P has left its site.", "HSE06": 1.91, "DD-r²SCAN": 2.01, "HISS": 2.26, "r²SCAN": 1.16}, {"member": "(0/-1)", "note": "Its own record has further notes. At the charge 0 the two parts aren't bonded to each other, but lie on opposite sides of one Ga. At the charge -1 the two parts aren't bonded to each other, but lie on opposite sides of one Ga.", "HSE06": 2.49, "DD-r²SCAN": 2.75, "HISS": 2.89, "r²SCAN": 1.95}], "agreement": {"margin": 0.03, "all methods": {"on_each_member's_sign": {"disagree": 0}, "on_each_pair's_order": {"disagree": 0}}, "DD-r²SCAN against HSE06": {"on_each_member's_sign": {"disagree": 0}, "on_each_pair's_order": {"disagree": 0}, "mean_difference": 0.18, "mean_absolute_difference_as_percent_of_the_mean_size": 8.2, "mean_absolute_difference_in_changes_between_members_as_percent_of_their_mean_size": 27.6}, "HISS against HSE06": {"on_each_member's_sign": {"disagree": 0}, "on_each_pair's_order": {"disagree": 0}, "mean_difference": 0.375, "mean_absolute_difference_as_percent_of_the_mean_size": 17.0, "mean_absolute_difference_in_changes_between_members_as_percent_of_their_mean_size": 8.6}, "r²SCAN against HSE06": {"on_each_member's_sign": {"disagree": 0}, "on_each_pair's_order": {"disagree": 0}, "mean_difference": -0.645, "mean_absolute_difference_as_percent_of_the_mean_size": 29.3, "mean_absolute_difference_in_changes_between_members_as_percent_of_their_mean_size": 36.2}}}, {"quantity": "the mean of the two charges' relaxation energies, in eV", "methods_and_checks": ["DFT, in supercells of 120 to 224 sites, with the screened hybrid HSE06, r²SCAN with 1/ε∞ of exact exchange (DD-r²SCAN), the middle-range hybrid HISS and plain r²SCAN. Each has its own band edges and its own curves, along the line between the two charges' minima. A small v is a vacancy. These missed their lab check: 20 in HSE06, mostly in GaN, were too large by 0.17 eV on average (53% of their mean), as an offset and not a factor, though changes within a host were good to 28%."], "members": [{"member": "(+3/+2)", "note": "+2 is never the stable charge if another defect of the same atoms counts at +3. Its own record has further notes. In P_N–N_i(+3), P has left its site. In P_N–N_i(+2), P has left its site. HSE06's, DD-r²SCAN's, HISS's and r²SCAN's rest on an extended curve."}, {"member": "(0/-1)", "note": "Its own record has further notes. At the charge 0 the two parts aren't bonded to each other, but lie on opposite sides of one Ga. At the charge -1 the two parts aren't bonded to each other, but lie on opposite sides of one Ga.", "HSE06": 0.72, "DD-r²SCAN": 0.74, "HISS": 0.78, "r²SCAN": 0.67}]}, {"quantity": "the classical barrier to capturing an electron, in eV, where the level is in the gap and the curves give one under 2.5", "methods_and_checks": ["DFT, in supercells of 120 to 224 sites, with the screened hybrid HSE06, r²SCAN with 1/ε∞ of exact exchange (DD-r²SCAN), the middle-range hybrid HISS and plain r²SCAN. Each has its own band edges and its own curves, along the line between the two charges' minima. A small v is a vacancy. These missed their lab check: half of 16 in HSE06 were 0.12 to 2.3 eV where the measured activation energy is under 0.09, so a high one doesn't show that the real capture is slow."], "members": [{"member": "(+3/+2)", "note": "+2 is never the stable charge if another defect of the same atoms counts at +3. Its own record has further notes. In P_N–N_i(+3), P has left its site. In P_N–N_i(+2), P has left its site. HSE06's, HISS's and r²SCAN's rest on an extended curve."}, {"member": "(0/-1)", "note": "Its own record has further notes. At the charge 0 the two parts aren't bonded to each other, but lie on opposite sides of one Ga. At the charge -1 the two parts aren't bonded to each other, but lie on opposite sides of one Ga.", "HSE06": 0.0, "DD-r²SCAN": 0.01, "HISS": 0.05, "r²SCAN": 0.02}]}, {"quantity": "the classical barrier to capturing a hole, in eV, where the level is in the gap and the curves give one under 2.5", "methods_and_checks": ["DFT, in supercells of 120 to 224 sites, with the screened hybrid HSE06, r²SCAN with 1/ε∞ of exact exchange (DD-r²SCAN), the middle-range hybrid HISS and plain r²SCAN. Each has its own band edges and its own curves, along the line between the two charges' minima. A small v is a vacancy. These missed their lab check: half of 16 in HSE06 were 0.12 to 2.3 eV where the measured activation energy is under 0.09, so a high one doesn't show that the real capture is slow."], "members": [{"member": "(+3/+2)", "note": "+2 is never the stable charge if another defect of the same atoms counts at +3. Its own record has further notes. In P_N–N_i(+3), P has left its site. In P_N–N_i(+2), P has left its site.", "HSE06": 0.02, "DD-r²SCAN": 0.09, "HISS": 0.09, "r²SCAN": 0.07}, {"member": "(0/-1)", "note": "Its own record has further notes. At the charge 0 the two parts aren't bonded to each other, but lie on opposite sides of one Ga. At the charge -1 the two parts aren't bonded to each other, but lie on opposite sides of one Ga. HSE06's, DD-r²SCAN's and r²SCAN's rest on an extended curve."}]}]}